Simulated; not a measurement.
{"formula": "Y3Rh9Sn3Si2", "space_group": "P-62m", "property": "Bader charges", "method": {"name": "r²SCAN, with Bader's analysis of the density", "program": "our DFT code", "known_error": "In our tests on over 100 crystals, our DFT code's and VASP's mean charges of an element differed by 0.01 e in the median, and by about 0.3 e at most, in perchlorates, where our DFT code's match a calculation with all the electrons."}, "notes": ["Sites are numbered by element in the order of the structure's list, and are given only where an element's atoms differ by 0.05 e or more.", "A Bader charge is not an oxidation state: in a salt it's usually smaller, and in an alloy it also counts how the atoms share the space.", "Our own script averages the atoms' charges, and gives any maximum of the density on a bond between two like atoms of a non-metal or metalloid to those atoms.", "Electrons between the atoms, as in an electride, count as an atom's unless the density has a maximum there.", "The values leave out spin–orbit coupling."], "values": {"mean_charges_e": {"Y": 1.75, "Rh": -0.89, "Sn": 0.49, "Si": 0.65}, "charges_of_unlike_sites_e": {"Rh1": -0.77, "Rh2": -0.95}, "mean_basin_volumes_Å3": {"Y": 14.0, "Rh": 19.1, "Sn": 17.2, "Si": 11.0}}, "structure": {"cell": {"a": 9.755, "c": 3.484}, "sites": [["Y", "3f", 0.3989, 0, 0], ["Rh", "3g", 0.1636, 0, 0.5], ["Rh", "6k", 0.1847, 0.7018, 0.5], ["Sn", "3f", 0.7596, 0, 0], ["Si", "2c", "1/3", "2/3", 0]], "relaxed_in": "r²SCAN", "starting_structure": "a calculated one from the Materials Cloud three-dimensional crystals database, as copied in the data set Massive Atomic Diversity"}, "ground_state": {"method": "r²SCAN", "program": "our DFT code", "energy_above_hull_meV_per_atom": 0, "magnetic_order": "none"}, "run_times": {"this_property": ["Our DFT code, r²SCAN single point with Bader charges (17 atoms, 350 k-points): 66 s on 4 vCPUs (AMD EPYC)."]}}